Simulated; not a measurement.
{"formula": "Zr2TiO6", "space_group": "P4_2/mnm", "property": "elastic stiffness", "method": {"name": "r²SCAN, from the stresses under strains of about 1% with the atoms relaxed, at 0 K", "program": "dft", "known_error": "In our tests of r²SCAN on semiconductors and insulators without moments, the bulk modulus was typically 6% from the measured one (167 crystals), and the shear modulus 4%, mostly too high (57)."}, "notes": ["The constants are the independent ones, in Voigt's notation, with x along a and y in the plane of a and b.", "The first three moduli are a polycrystal's, as Hill's means of Reuss's and Voigt's bounds, and they give the sound speeds and the Debye temperature. The hydrostatic bulk modulus is a single crystal's, in the limit of zero pressure. The minimum conductivity is Cahill's estimate of what vibrations alone would carry in the same solid fully disordered, at high temperature, and isn't the crystal's.", "An elastically stable crystal can still have unstable vibrations.", "The remaining notes are on the crystal's structure and ground state.", "The gap in r²SCAN is typically 20 to 30% too narrow, by our tests."], "values": {"bulk_modulus_GPa": 220, "shear_modulus_GPa": 104, "young_modulus_GPa": 270, "poisson_ratio": 0.29, "elastically_stable": true, "elastic_constants_GPa": {"C11": 273, "C12": 187, "C13": 154, "C33": 478, "C44": 103, "C66": 210}, "density_g_per_cm3": 5.01, "hydrostatic_bulk_modulus_GPa": 216, "bulk_modulus_bounds_GPa": [216, 224], "shear_modulus_bounds_GPa": [90.3, 118], "universal_anisotropy_index": 1.6, "bulk_over_shear_modulus": 2.1, "young_moduli_along_x_y_z_GPa": [139, 139, 375], "linear_compressibilities_along_x_y_z_per_TPa": [1.88, 1.88, 0.89], "longitudinal_sound_speed_km_per_s": 8.46, "transverse_sound_speed_km_per_s": 4.56, "mean_sound_speed_km_per_s": 5.09, "debye_temperature_K": 662, "minimum_lattice_thermal_conductivity_W_per_m_K": 1.9}, "structure": {"cell": {"a": 4.776, "c": 9.473}, "sites": [["Zr", "4e", 0, 0, 0.3327], ["Ti", "2a", 0, 0, 0], ["O", "4f", 0.2951, 0.2951, 0], ["O", "8j", 0.3099, 0.3099, 0.3425]], "relaxed_in": "r²SCAN", "starting_structure": "a calculated one from the Alexandria database"}, "ground_state": {"method": "r²SCAN", "program": "dft", "energy_above_hull_meV_per_atom": 66, "magnetic_order": "none"}, "run_times": {"this_property": ["r²SCAN relaxation in a fixed cell for the elastic constants, 2 runs (18 atoms, 100 k-points, 6 steps): 9 to 15 s each on 16 vCPUs.", "r²SCAN relaxation in a fixed cell for the elastic constants, 3 runs (18 atoms, 100 k-points): from 6 s (1 step) to 24 s (5 steps) on 4 vCPUs, summing to 50 s.", "Together these used 9.7 vCPU-minutes."]}}